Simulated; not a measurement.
{"formula": "LaPt4ZnAl2", "space_group": "R-3m", "property": "Bader charges", "method": {"name": "r²SCAN, with Bader's analysis of the density", "program": "our DFT code", "known_error": "In our tests on over 100 crystals, our DFT code's and VASP's mean charges of an element differed by 0.01 e in the median, and by about 0.3 e at most, in perchlorates, where our DFT code's match a calculation with all the electrons."}, "notes": ["Sites are numbered by element in the order of the structure's list, and are given only where an element's atoms differ by 0.05 e or more.", "A Bader charge is not an oxidation state: in a salt it's usually smaller, and in an alloy it also counts how the atoms share the space.", "Our own script averages the atoms' charges, and gives any maximum of the density on a bond between two like atoms of a non-metal or metalloid to those atoms.", "Electrons between the atoms, as in an electride, count as an atom's unless the density has a maximum there.", "The values leave out spin–orbit coupling."], "structure": {"cell": {"a": 4.26, "c": 26.914}, "sites": [["La", "3a", 0, 0, 0], ["Pt", "6c", 0, 0, 0.1348], ["Pt", "6c", 0, 0, 0.4057], ["Zn", "3b", 0, 0, 0.5], ["Al", "6c", 0, 0, 0.2356]], "relaxed_in": "r²SCAN", "starting_structure": "a calculated one from the Alexandria database"}, "values": {"mean_charges_e": {"La": 1.68, "Pt": -1.61, "Zn": 0.67, "Al": 2.05}, "charges_of_unlike_sites_e": {"Pt1": -1.28, "Pt2": -1.94}, "mean_basin_volumes_Å3": {"La": 21.4, "Pt": 24.5, "Zn": 9.5, "Al": 6.1}}, "ground_state": {"method": "r²SCAN", "program": "our DFT code", "energy_above_hull_meV_per_atom": 33, "magnetic_order": "none"}, "run_times": {"this_property": ["Our DFT code, r²SCAN single point with Bader charges (8 atoms, 722 k-points): 26 s on 4 vCPUs (AMD EPYC)."]}}